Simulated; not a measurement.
{"formula": "LaCrRuO6", "space_group": "P-1", "property": "magnetic ordering temperature, exchange couplings and magnons", "method": {"name": "r²SCAN linear response, with a classical Monte Carlo", "program": "The DFT code and UppASD 6.0.2"}, "notes": ["These values belong to the calculated collinear order, which may well not be the real one, and another order would have others.", "The spins are turned slightly, with all the electrons free to relax, and the energy is mapped on E = −Σ J e·e over pairs of unit vectors, so a positive J favours parallel spins.", "The magnons are from linear spin-wave theory without anisotropy.", "The response leaves out the U with which the crystal was relaxed.", "The Curie–Weiss temperature is much rougher than an ordering temperature, and can have the wrong sign where couplings compete.", "A coupling's neighbours are the number of such pairs that an atom of its first site has, on average.", "An element's sites are numbered as they come in the structure.", "The remaining notes are on the crystal's structure and ground state.", "r²SCAN+U can choose the wrong magnetic order, or give one to a crystal that really has none.", "With a U, an order of the d orbitals can distort a crystal far more than it really does."], "caution": "Some of these results are doubtful; see the notes after them.", "structure": {"cell": {"a": 5.066, "b": 5.084, "c": 10.365, "alpha": 90.19, "beta": 90.73, "gamma": 119.14}, "sites": [["La", "1a", 0, 0, 0], ["La", "1b", 0, 0, 0.5], ["Cr", "2i", 0.3308, 0.6723, 0.2507], ["Ru", "2i", 0.3314, 0.6711, 0.7502], ["O", "2i", 0.0062, 0.3729, 0.3544], ["O", "2i", 0.0085, 0.6226, 0.147], ["O", "2i", 0.3673, 0.3684, 0.65], ["O", "2i", 0.3704, 0.3721, 0.1491], ["O", "2i", 0.3726, 0.0033, 0.8556], ["O", "2i", 0.3779, 0.9903, 0.3533]], "relaxed_in": "r²SCAN+U (U = 1 eV on Cr)", "starting_structure": "a calculated one from the Open Quantum Materials Database"}, "values": {"neel_temperature_K": 53, "mean_field_temperature_K": 185, "curie_weiss_temperature_K": -147, "model_keeps_the_order": true, "magnon_bandwidth_meV": 47, "fastest_magnon_speed_km_per_s": 13, "slowest_magnon_speed_km_per_s": 3.4, "mean_spins_with_what_they_induce_μB": {"Cr": 1.89, "Ru": 2.77}, "chief_couplings": [{"pair": "Cr–Ru", "distance_Å": 2.92, "neighbours": 1, "spins": "parallel", "J_meV": 2.7}, {"pair": "Cr–Ru", "distance_Å": 2.92, "neighbours": 1, "spins": "opposed", "J_meV": -2.6}, {"pair": "Cr–Ru", "distance_Å": 2.98, "neighbours": 1, "spins": "opposed", "J_meV": -37.1}, {"pair": "Cr–Ru", "distance_Å": 5.77, "neighbours": 1, "spins": "parallel", "J_meV": 3.7}, {"pair": "Cr–Ru", "distance_Å": 7.26, "neighbours": 7, "spins": "43% opposed", "J_meV": {"from": -0.1, "to": 0.5}}, {"pair": "Cr–Cr", "distance_Å": 5.07, "neighbours": 2, "spins": "parallel", "J_meV": -4.4}, {"pair": "Cr–Cr", "distance_Å": 5.08, "neighbours": 2, "spins": "opposed", "J_meV": -2.3}, {"pair": "Ru–Ru", "distance_Å": 5.08, "neighbours": 2, "spins": "opposed", "J_meV": 2.4}, {"pair": "Ru–Ru", "distance_Å": 5.14, "neighbours": 2, "spins": "opposed", "J_meV": -3.0}]}, "ground_state": {"method": "r²SCAN+U", "program": "dft", "energy_above_hull_meV_per_atom": 31, "magnetic_order": "antiferromagnetic", "kind_of_order_is_decided_in_this_method": false}, "notes_on_the_results": {"notes": ["In this calculation it is an insulator. The moments on O2 (0.11 μB), O4 (0.17 μB), O5 (0.19 μB), O3 (0.16 μB) and O1 (0.12 μB) count as induced, and not as spins. Induced moments are by Hirshfeld's partitioning.", "All of one atom's couplings add up to: Cr +44.5, Ru +51.1 meV. In such a sum each counts as positive where it favours this order. The model fades them out between 7 and 14 Å, and each sum is of the faded ones, though the chief couplings are given whole. In the model, parallel spins lie 44 meV per spin above this order, with the structure held.", "In the model this order is stable against every small turn, so no spiral, canting or other order lies lower.", "In one direction its order has next to no stiffness, since its layers or chains are hardly coupled or since couplings cancel, and a lone layer or chain of such spins never quite orders. So the Monte Carlo's figure is only an estimate: the temperature at which the order spreads across the finite sample that was simulated, or across one of its layers. Whether and where the real crystal orders would depend on its anisotropy and on quantum fluctuations, which are left out.", "The response is on a k-mesh of 72 points, with a smearing of 0.05 eV.", "Moments on 4d and 5d elements, here Ru, often shrink when they're turned far, which this model leaves out.", "With the same couplings, quantum spins that all had one S would have mean-field and Curie–Weiss temperatures (S + 1)/S times as large as these classical ones. But the model's moments differ in size, and if the real spins do too, no such factor holds.", "For Cr, Mn, Fe and Ni, r²SCAN's couplings are usually too strong (judging by Alaei et al., arXiv:2504.15764). Classical spins order too low, which partly hides that in the temperature.", "The remaining notes are on the crystal's structure and ground state.", "The crystal's structure is within 0.1 Å of space group C2/c.", "The crystal's relaxation began in space group P-31c with 18 atoms in the primitive cell, and didn't keep that symmetry.", "The magnetic order is undecided, since the states that were compared may fill their orbitals differently.", "The crystal has moments on Ru, which has no U, and in our tests on such compounds the gap in r²SCAN+U was typically a third of HSE06's.", "The ground state leaves out spin–orbit coupling, which is strong on Ru, and can change or remove the moments, and with them the order and any gap."]}, "run_times": {"this_property": ["r²SCAN single point (36 atoms, 48 k-points, spin-polarised, light settings): 46 s on 16 vCPUs (AMD EPYC).", "r²SCAN single point with exchange couplings (36 atoms, 72 k-points, spin-polarised): 8.3 min on 16 vCPUs (Intel Xeon).", "UppASD, classical Heisenberg Monte Carlo temperature scan with the model's ground state and spin waves (8 spins and 792 couplings per cell, supercells of some thousands of spins): 4.2 min on 2 vCPUs (AMD EPYC).", "Together these used 2.6 vCPU-hours."]}}